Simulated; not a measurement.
{"formula": "YScO3", "space_group": "Pnma", "property": "Seebeck coefficient against doping and temperature", "of": {"carriers": "holes"}, "method": {"name": "Boltzmann equation at a constant relaxation time, on HSE06's bands with spin–orbit coupling, as our own script fitted them to its levels and r²SCAN's", "program": "The DFT code and BoltzTraP2 26.3.1", "known_error": "In our only tests with gaps over 1 eV in r²SCAN, on three oxides and TiCoSb, whose gaps reach 2.2 eV, it fell short of all 14 measured coefficients, typically by a third."}, "notes": ["BoltzTraP2 interpolated the bands from 170 k-points that symmetry leaves distinct, and misses further points near the edges by about 1 meV.", "Each mass is that of one parabolic band with as many holes and the same conductivity or Seebeck coefficient.", "The values without an axis are for grains of all orientations side by side.", "While one sign of carrier conducts, the coefficient depends on how the relaxation time changes with energy, and not on its length. The second set of values has scattering in proportion to the density of states, which in doped crystals missed measurements by more, nearly always falling short, and sometimes had the wrong sign.", "Doping only moves the Fermi level in the static crystal's bands, which is crude at 10²¹ per cm³. Phonon drag and polarons are left out, and whether the crystal can be so doped or so heated isn't calculated.", "The remaining notes are on the crystal's structure and ground state.", "The gap in r²SCAN is typically 20 to 30% too narrow, by our tests."], "caution": "Some of these results are doubtful; see the notes after them.", "values": {"net_doping_per_cm3": [1e+18, 1e+19, 1e+20, 1e+21], "seebeck_coefficient_microvolt_per_K": {"300 K": [568, 372, 189, 74], "600 K": [689, 492, 299, 142], "900 K": [767, 569, 373, 194]}, "seebeck_coefficient_with_scattering_by_density_of_states_microvolt_per_K": {"300 K": [492, 297, 122, 4], "600 K": [599, 401, 209, 46], "900 K": [670, 472, 276, 95]}, "seebeck_coefficient_by_axis_microvolt_per_K": {"a": {"300 K": [574, 379, 205, 127], "600 K": [751, 554, 363, 204], "900 K": [830, 632, 436, 249]}, "b": {"300 K": [566, 369, 184, 54], "600 K": [668, 470, 276, 110], "900 K": [736, 538, 341, 159]}, "c": {"300 K": [579, 383, 204, 108], "600 K": [732, 534, 342, 186], "900 K": [810, 612, 416, 232]}}, "conductivity_over_relaxation_time_1e18_per_ohm_m_s": {"300 K": [0.021, 0.21, 2.0, 14], "600 K": [0.015, 0.15, 1.5, 11], "900 K": [0.01, 0.1, 1.0, 8.6]}, "conductivity_over_relaxation_time_by_axis_1e18_per_ohm_m_s": {"a": {"300 K": [0.007, 0.07, 0.65, 6.6], "600 K": [0.0066, 0.066, 0.66, 6.7], "900 K": [0.0061, 0.061, 0.61, 6.0]}, "b": {"300 K": [0.05, 0.49, 4.6, 28], "600 K": [0.032, 0.32, 3.1, 21], "900 K": [0.02, 0.19, 1.9, 15]}, "c": {"300 K": [0.0074, 0.073, 0.7, 6.3], "600 K": [0.0065, 0.065, 0.64, 6.1], "900 K": [0.0055, 0.055, 0.54, 5.1]}}, "fermi_level_below_the_valence_band_top_eV": {"300 K": [-0.1, -0.04, 0.03, 0.15], "600 K": [-0.28, -0.16, -0.04, 0.11], "900 K": [-0.5, -0.32, -0.14, 0.05]}, "conductivity_mass_in_electron_masses": {"300 K": [1.3, 1.3, 1.4, 2.1], "600 K": [1.9, 1.9, 1.9, 2.5], "900 K": [2.7, 2.7, 2.8, 3.3]}, "seebeck_mass_in_electron_masses": {"300 K": [1.8, 1.8, 1.9, 2.5], "600 K": [2.3, 2.3, 2.3, 2.8], "900 K": [2.8, 2.8, 2.8, 3.1]}, "highest_power_factor_over_relaxation_time_1e10_W_per_m_K2_s": {"300 K": 7.7, "600 K": 23, "900 K": 32}, "doping_at_that_power_factor_per_cm3": {"300 K": 2e+20, "600 K": 1e+21, "900 K": 1e+21}, "seebeck_coefficient_at_that_power_factor_microvolt_per_K": {"300 K": 132, "600 K": 142, "900 K": 194}, "gap_of_these_bands_eV": 6.32}, "structure": {"cell": {"a": 5.712, "b": 7.912, "c": 5.42}, "sites": [["Y", "4c", 0.0631, 0.25, 0.4801], ["Sc", "4a", 0, 0, 0], ["O", "4c", 0.4433, 0.25, 0.6294], ["O", "8d", 0.194, 0.5678, 0.6912]], "relaxed_in": "r²SCAN", "starting_structure": "a calculated one from the Materials Project"}, "ground_state": {"method": "r²SCAN", "program": "dft", "energy_above_hull_meV_per_atom": 15, "magnetic_order": "none"}, "notes_on_the_results": {"notes": ["The bands are r²SCAN's, corrected by a fit to HSE06's own levels at 38 k-points. Near the edges the fit misses a point that is left out of it by about 6 meV, on average.", "The bands have a gap of 6.32 eV, against a gap of 5.06 eV in r²SCAN with spin–orbit coupling.", "Within 0.3 eV of their top, the valence bands have maxima at Γ (one valley), at Γ (one valley, 0.16 eV lower), at Γ (one valley, 0.24 eV lower) and at the zone-boundary point k = (0.5, 0, 0.5) (one valley, 0.28 eV lower). Here k is in the reciprocal axes of the conventional cell. Valleys with a barrier of under 15 meV between them count as one.", "The highest power factor is sought among the dopings of 10¹⁷ to 10²¹ per cm³ that give the coefficient the carriers' own sign, and leave the Fermi level within 0.5 eV of the gap. At 600 and 900 K it is still rising at one of those limits."]}, "run_times": {"this_property": ["r²SCAN+SOC single point with band energies, 7 runs (20 atoms, 36 k-points): from 20 s (bands at 8 k-points) to 3.3 min (bands at 51 k-points) on 16 vCPUs, summing to 9.5 min.", "Gaussian-process model of a hybrid's correction to the bands, 3 runs: 2 to 4 s each on 4 vCPUs (AMD EPYC), summing to 8 s.", "HSE06+SOC single point with band energies, 4 runs (20 atoms, 3×3×3 k-mesh, light settings): from 2.6 min (bands at 6 k-points) to 6.1 min (bands at 9 k-points) on 32 vCPUs (AMD EPYC), summing to 17 min.", "BoltzTraP2, band interpolation and Boltzmann transport (20 atoms, 23 bands, 170 irreducible k-points): 10 s on 4 vCPUs (AMD EPYC).", "BoltzTraP2, band interpolation and search for valleys (20 atoms, 23 bands, 170 irreducible k-points): 4 s on 4 vCPUs (AMD EPYC).", "Together these used 12 vCPU-hours."]}}